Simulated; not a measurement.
{"formula": "NiZn2Al", "space_group": "Pmmn", "property": "electric field gradients and quadrupole couplings", "method": {"name": "r²SCAN", "program": "our DFT code", "known_error": "In our tests on 74 crystals, 83 quadrupole couplings of various elements lay typically 10% from the measured ones, and within 25% four times in five, though small ones can be far off."}, "notes": ["The gradients are for atoms at rest. Vzz is the tensor's principal value of largest size. A coupling is the size of eQVzz/h, for the isotope's tabulated quadrupole moment Q (Stone, IAEA, INDC(NDS)-0833, 2021).", "The gradient at Ni is less sure than the known error says. In our repeats of gradients over 0.3 × 10²¹ V/m² that passed our other checks, our DFT code's and VASP's sizes differed by over a quarter at 17 of 48 sites of Ni and 12 of 44 of Ir, against 4% of all others."], "caution": "Some of these results are doubtful; see the notes after them.", "values": {"sites": {"Ni": {"Vzz_1e21_V_per_m2": -0.27, "asymmetry": 0.28, "isotope": "61Ni", "quadrupole_coupling_size_MHz": 1.06, "highest_NQR_line_MHz": 0.536}, "Zn": {"Vzz_1e21_V_per_m2": -0.85, "asymmetry": 0.7, "isotope": "67Zn", "quadrupole_coupling_size_MHz": 2.5, "highest_NQR_line_MHz": 0.695}, "Al": {"Vzz_1e21_V_per_m2": 1.01, "asymmetry": 0.52, "Vzz_axis": "along c", "isotope": "27Al", "quadrupole_coupling_size_MHz": 3.57, "highest_NQR_line_MHz": 1.02}}}, "structure": {"origin_choice": 2, "cell": {"a": 4.231, "b": 5.205, "c": 4.644}, "sites": [["Ni", "2a", 0.25, 0.25, 0.156], ["Zn", "4e", 0.25, 0.003, 0.6563], ["Al", "2b", 0.25, 0.75, 0.135]], "relaxed_in": "r²SCAN", "starting_structure": "a calculated one from the Open Quantum Materials Database"}, "ground_state": {"method": "r²SCAN", "program": "our DFT code", "energy_above_hull_meV_per_atom": 100, "magnetic_order": "none"}, "notes_on_the_results": {"notes": ["By Löwdin's projections, Al's p orbital along the axis of Vzz holds 1.05 electrons, and the two across it 1.05 each on average. These counts move charge from anions to cations, so they compare only between sites with like neighbours, and to about 0.03 electron. In our tests an imbalance of under 0.2 electron followed the gradient poorly.", "At Ni and Zn, a coarser mesh of k-points may change the gradient by up to a quarter, or by 0.04 × 10²¹ V/m² where it is small."]}, "run_times": {"this_property": ["Our DFT code, r²SCAN single point with electric field gradients, 2 runs (8 atoms): 16 s (3,960 k-points) and 25 s (1,760 k-points) on 16 vCPUs (Intel Xeon).", "Our DFT code, r²SCAN single point (8 atoms, 864 k-points): 39 s on 4 vCPUs (Intel Xeon).", "Together these used 14 vCPU-minutes."]}}